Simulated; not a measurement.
{"formula": "Ca2Ir2In3Ge", "space_group": "Cm", "property": "Bader charges", "method": {"name": "r²SCAN, with Bader's analysis of the density", "program": "our DFT code", "known_error": "In our tests on over 100 crystals, our DFT code's and VASP's mean charges of an element differed by 0.01 e in the median, and by about 0.3 e at most, in perchlorates, where our DFT code's match a calculation with all the electrons."}, "notes": ["Sites are numbered by element in the order of the structure's list, and are given only where an element's atoms differ by 0.05 e or more.", "A Bader charge is not an oxidation state: in a salt it's usually smaller, and in an alloy it also counts how the atoms share the space.", "Our own script averages the atoms' charges, and gives any maximum of the density on a bond between two like atoms of a non-metal or metalloid to those atoms.", "Electrons between the atoms, as in an electride, count as an atom's unless the density has a maximum there.", "The values leave out spin–orbit coupling."], "structure": {"cell": {"a": 10.553, "b": 4.299, "c": 7.552, "beta": 91.45}, "sites": [["Ca", "2a", 0, 0, 0], ["Ca", "2a", 0.1383, 0, 0.5268], ["Ir", "2a", 0.2742, 0, 0.9759], ["Ir", "2a", 0.8482, 0, 0.5161], ["In", "2a", 0.4145, 0, 0.2973], ["In", "2a", 0.435, 0, 0.6989], ["In", "2a", 0.7107, 0, 0.2008], ["Ge", "2a", 0.7283, 0, 0.8071]], "relaxed_in": "r²SCAN", "starting_structure": "a calculated one from the Open Quantum Materials Database"}, "values": {"mean_charges_e": {"Ca": 1.39, "Ir": -1.52, "In": 0.12, "Ge": -0.1}, "charges_of_unlike_sites_e": {"Ir1": -1.49, "Ir2": -1.55, "In1": 0.08, "In2": 0.18, "In3": 0.11}, "mean_basin_volumes_Å3": {"Ca": 13.8, "Ir": 26.6, "In": 23.5, "Ge": 19.9}}, "ground_state": {"method": "r²SCAN", "program": "our DFT code", "energy_above_hull_meV_per_atom": 49, "magnetic_order": "none"}, "run_times": {"this_property": ["Our DFT code, r²SCAN single point with Bader charges (8 atoms, 540 k-points): 18 s on 16 vCPUs (AMD EPYC)."]}}